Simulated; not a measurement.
{"formula": "Rb2Cu2TiS4", "space_group": "P4_2/mcm", "property": "the gap and the moments in a hybrid functional", "method": {"name": "a hybrid functional, starting from the crystal as relaxed in r²SCAN", "program": "dft", "settings": {"hybrid": "B3LYP"}, "run_in": "B3LYP", "as_run": ["The DFT code calculated the crystal as relaxed in r²SCAN, with no atom moved, in B3LYP, which has 20% exact exchange at every range, with parameters fitted to molecules."], "in_general": "Bands and any moments are made self-consistent in the hybrid from the ground state's magnetic order, with atoms held and without spin–orbit coupling. The less a crystal screens, the more exact exchange it needs. In our tests against 125 nonmagnetic solids' measured gaps, HSE06 was mostly nearer where PBE0 gave under 5 eV, which averaged 0.5 too wide. PBE0 was nearer above. Beyond 6.5 eV both fell short. The DFT code gives the levels and the moments, and our own scripts find the band edges among them."}, "notes": ["The DFT code calculated the crystal as relaxed in r²SCAN, with no atom moved, in B3LYP, which has 20% exact exchange at every range, with parameters fitted to molecules."], "structure": {"cell": {"a": 5.591, "c": 13.294}, "sites": [["Rb", "4i", 0.2611, 0.2611, 0], ["Cu", "4e", 0, 0.5, 0.25], ["Ti", "2b", 0, 0, 0.25], ["S", "8o", 0.2387, 0.2387, 0.3454]], "relaxed_in": "r²SCAN", "starting_structure": "a measured one from the Crystallography Open Database"}, "values": {"band_gap_by_B3LYP_in_eV": 3.05}, "notes_on_the_results": {"notes": ["Band gap (B3LYP): 3.05 eV, indirect, from M to Γ. The least direct gap is 3.37 eV, at X. r²SCAN's own gap is 1.85 eV, and its least direct gap is 2.11 eV."]}, "run_times": {"this_calculation": ["B3LYP single point with band energies (18 atoms, 32 k-points, bands at 1 k-point): 38 s on 16 vCPUs (AMD EPYC)."]}}